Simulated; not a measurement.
{"formula": "SnO2", "space_group": "P4_2/mnm", "property": "point defect", "of": {"defect": "Na on Sn's site"}, "method": {"name": "HSE06 supercell at one k-point, with the atoms relaxed from where r²SCAN left them after a search in PBEsol, and corrected for its size, with r²SCAN's changes of energy in a larger supercell of 144 atoms", "program": "VASP 6.6.1, with our DFT code for the band gap and the permittivities, and pydefect 0.10.1 for the correction", "known_error": "This sort of defect wasn't checked systematically, but donors' levels deeper than 0.1 eV were 0.3 eV from measured ones on average, and anion vacancies' 0.5 eV; it binds localised holes less deeply than our study in r²SCAN, by up to 2 eV in the widest gaps; those tests had no larger supercell and no relaxation in the hybrid. This method failed a later check on impurities of many sorts, though it would have passed without the cases in Ge. It missed 11 of 52 measured levels, and we allowed at most a fifth. With each missed one put at a band edge, it was off by 17% of the gap on average, and a guess of mid-gap by 24%. That leaves out 54 more, which it hadn't settled or hadn't been run for. Of the 33 in hosts other than Ge it missed 2, and was off by 9%, against that guess's 24%."}, "notes": ["Charges from +1 to −3 were calculated, in a supercell of 72 atoms whose images lie 9.5 Å apart. There, at one mean-value k-point, away from Γ, VASP relaxed 23 defect structures with PBEsol, and then, with r²SCAN, the best at each charge that the defect held. A relaxation stops, often at its first step in the second functional, once it is predicted to gain under 4 meV more in the first or 8 meV in the second, and that gain is counted. One that runs out of steps may have up to 50 meV left. The size correction (after Kumagai and Oba) uses a static permittivity of 9.6 to 11.9 by axis.", "Each charge's spin was chosen at a k-point that splits degenerate levels, and in PBEsol unless another came close there, so a higher one may be the true one. Only the nearest neighbours are listed, so longer bonds may be left out.", "The remaining notes are on the crystal's structure and ground state.", "The gap of an oxide of Zn, Cd, In or tetravalent Sn in r²SCAN is often half the real one."], "caution": "Some of these results are doubtful; see the notes after them.", "values": {"host_band_gap_eV": 2.84, "stable_charges": null, "transition_levels": [{"charges": "+1/0", "above_valence_band_eV": null, "below_conduction_band_eV": null}, {"charges": "0/-1", "above_valence_band_eV": 1.26, "below_conduction_band_eV": 1.58}, {"charges": "-1/-2", "above_valence_band_eV": 1.59, "below_conduction_band_eV": 1.25}, {"charges": "-2/-3", "above_valence_band_eV": 1.73, "below_conduction_band_eV": 1.11}]}, "structure": {"cell": {"a": 4.76, "c": 3.201}, "sites": [["Sn", "2a", 0, 0, 0], ["O", "4f", 0.3059, 0.3059, 0]], "relaxed_in": "r²SCAN", "starting_structure": "a measured one from the Crystallography Open Database"}, "ground_state": {"method": "r²SCAN", "program": "our DFT code", "energy_above_hull_meV_per_atom": 0, "magnetic_order": "none"}, "notes_on_the_results": {"notes": ["VASP then relaxed the perfect cell and six of the defect's structures in HSE06, on the same lattice. The perfect cell's atoms hardly moved. The valence-band top is the perfect cell's highest level, moved by r²SCAN's step from its k-point to the true top, and the gap of 2.8 eV is HSE06's by our DFT code. These values leave out spin–orbit coupling, which hardly changes the ground state's gap.", "The study in r²SCAN has these doubts. At a charge of +1, but for the move of the valence-band top to HSE06's, holes are bound hardly more deeply than in the perfect crystal, if at all, and may lie on the host. So that charge isn't counted. By this method a hole also traps itself in the perfect crystal, by 0.19 eV, so no more than the rest of its depth binds it to the defect. Whether a charge more positive than 0 is stable isn't known, since that turns on an energy that this method can't give. The hybrid started only from its structures, so a level beside a charge of +1 isn't settled here either.", "With r²SCAN, VASP also relaxed the states that are stable or nearly so in a larger supercell, of 144 atoms whose images lie 13.5 Å apart, and corrected them likewise. That changed their energies by 0.00 eV at +1, −0.04 eV at 0, −0.01 eV at −1, +0.12 eV at −2 and +0.16 eV at −3. HSE06 wasn't run in that cell, and its energies at those charges are given the same changes.", "As the Fermi level rises through the gap, the defect's charge seems to go from +1 to 0, then −1, then −2, then −3. (+1/0) isn't settled, and came out 0.32 eV above the valence-band top and 2.52 eV below the conduction-band bottom. (0/−1) lies 1.26 eV above the valence-band top and 1.58 eV below the conduction-band bottom. (−1/−2) lies 1.59 eV above the valence-band top and 1.25 eV below the conduction-band bottom. (−2/−3) lies 1.73 eV above the valence-band top and 1.11 eV below the conduction-band bottom.", "Counting from the valence-band top, the study from r²SCAN's energies, in the same gap, has (+1/0) at 0.84 eV; (0/−1) at 0.99 eV; (−1/−2) unsettled at 1.41 eV; (−2/−3) at 2.10 eV. That study's energy at a charge of −2 isn't plain r²SCAN's, whose self-interaction tends to spread a carrier. The trapped hole's energy is taken from its orbital, as calculated in the same structure without that carrier. Not all of that study's levels are settled.", "At a charge of −3, it has 6 O at 2.18 to 2.25 Å, where Sn had 6 O at 2.06 Å. At a charge of −2, with one unpaired electron and 85% of the atoms' spin on one O, it has 6 O at 2.17 to 2.30 Å, where Sn had 6 O at 2.06 Å. At a charge of −1, with two unpaired electrons and 84% of the atoms' spin on two O, it has 6 O at 2.17 to 2.26 Å, where Sn had 6 O at 2.06 Å. At a charge of 0, with one unpaired electron and 87% of the atoms' spin on two O, it has 6 O at 2.06 to 2.38 Å, where Sn had 6 O at 2.06 Å, and lies 0.3 Å off the site, and one O atom has moved 1.4 Å off its site, and two O have formed a bond of 1.32 Å. At a charge of +1, with four unpaired electrons and 82% of the atoms' spin on four O, it has 6 O at 2.15 to 2.21 Å, where Sn had 6 O at 2.06 Å.", "The defect's own relaxation in HSE06 gained 0.58 eV at +1, 0.10 eV at 0, 0.63 eV at −1, 0.03 eV at −2 and 0.03 eV at −3. With self-interaction taken out, the study in r²SCAN traps a hole 2.10 eV from the valence-band top, at a charge of −2. Methods can differ by half an eV or more on such a carrier, even on one structure.", "At a charge of 0 the defect can capture an electron from the conduction-band bottom, which frees 1.58 eV. Its luminescence isn't settled, since with the atoms held the charge of −1 didn't stay on the defect, so these numbers are only for information. The atoms then move, by 9.4 amu^½ Å in mass-weighted distance, and give 2.70 eV to phonons, which is more than that, so it gives off no light. Of that relaxation, 0.14 eV is the correction for the cell's size, mostly for the ions' polarisation beyond it. The motion and its forces are only those within the cell. By the forces that set off that motion, the phonons' mean energy is 10 meV, and so the Huang–Rhys factor is 284. The two states' parabolas cross 0.12 eV up, which is the classical barrier to capture without light. Any error in HSE06's gap passes into these energies.", "The charge −2 is stable by only 0.07 eV, which is within this method's error, so it may not be stable at all. HSE06 often makes so wide a gap too narrow, by a few tenths of an eV or, in the widest, by over 2 eV, so levels may lie further from one edge or both than is given, and one just inside the true gap may be missed.", "This defect has no settled list of stable charges in HSE06 or DD-RSH-CAM, so the functionals aren't compared on those, or on whether it has donor or acceptor levels. Of the levels that can be compared, (−2/−3) differs most: r²SCAN, HSE06 and DD-RSH-CAM put it 74%, 61% and 75% of the way up their gaps, and differ by 14% of the gap. Levels that aren't settled in r²SCAN, HSE06 or DD-RSH-CAM are left out of this comparison, and the functionals may differ more on those. These results aren't independent: each hybrid starts from r²SCAN's structures and spins and tries no other charge, and r²SCAN takes HSE06's band edges.", "Across a series of dopants on Sn's site in this crystal, r²SCAN, HSE06 and DD-RSH-CAM only partly agree on the trend of the levels that all three give as values. Among 12 dopants, 15 pairs of those levels have the same charges and lie at least 5% of the gap apart in some functional, and all three put 10 of these pairs in the same order. That leaves out any level that one of them doesn't settle, on which they may agree less. On whether a dopant can turn positive, negative, both or neither anywhere in the gap, they agree for 8 of the 12 whose stable charges all three give."]}, "run_times": {"this_property": ["Our DFT code, r²SCAN single point (6 atoms, 175 k-points): 2 s on 4 vCPUs (AMD EPYC).", "Our DFT code, HSE06 single point (6 atoms, 175 k-points): 9 s on 16 vCPUs (AMD EPYC).", "Our DFT code, r²SCAN single point with band energies (6 atoms, 250 k-points, bands at 4 k-points): 5 s on 4 vCPUs (AMD EPYC).", "Our DFT code, r²SCAN DFPT Γ-point phonons, permittivity and Born charges with their ground state (6 atoms, 192 k-points, further k-points of its own for the field's response): 4 s on one H100 GPU.", "pydefect, finite-size charge corrections, 43 runs: 2 to 5 s each on 4 vCPUs, summing to 2.0 min.", "Its runs, timed or not, include those on the perfect crystal, and the semilocal search for the defect's structures."]}}